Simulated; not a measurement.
{"formula": "Ba4SnBi", "space_group": "I4_1/amd", "property": "Bader charges", "method": {"name": "r²SCAN, with Bader's analysis of the density", "program": "our DFT code", "known_error": "In our tests on over 100 crystals, our DFT code's and VASP's mean charges of an element differed by 0.01 e in the median, and by about 0.3 e at most, in perchlorates, where our DFT code's match a calculation with all the electrons."}, "notes": ["A Bader charge is not an oxidation state: in a salt it's usually smaller, and in an alloy it also counts how the atoms share the space.", "Our own script averages the atoms' charges, and gives any maximum of the density on a bond between two like atoms of a non-metal or metalloid to those atoms.", "Electrons between the atoms, as in an electride, count as an atom's unless the density has a maximum there.", "The values leave out spin–orbit coupling."], "caution": "The crystal's structure or ground state is in some doubt; see the notes after the results.", "structure": {"origin_choice": 2, "cell": {"a": 8.401, "c": 16.807}, "sites": [["Ba", "16f", 0.2441, 0, 0], ["Sn", "4a", 0, 0.75, 0.125], ["Bi", "4b", 0, 0.25, 0.375]], "relaxed_in": "r²SCAN", "starting_structure": "a calculated one from the Alexandria database"}, "values": {"mean_charges_e": {"Ba": 1.14, "Sn": -2.49, "Bi": -2.09}, "mean_basin_volumes_Å3": {"Ba": 37.1, "Sn": 76.2, "Bi": 71.7}}, "ground_state": {"method": "r²SCAN", "program": "our DFT code", "energy_above_hull_meV_per_atom": 31, "magnetic_order": "ferromagnetic"}, "notes_on_the_results": {"notes": ["The remaining notes are on the crystal's structure and ground state.", "DFT often gives a metal weak moments that the real one lacks, so this one's may not be real."]}, "run_times": {"this_property": ["Our DFT code, r²SCAN single point with Bader charges (12 atoms, 147 k-points, spin-polarised): 35 s on 16 vCPUs (AMD EPYC)."]}}